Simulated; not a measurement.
{"formula": "Sc5O2", "space_group": "C2/c", "property": "magnetic ground state among collinear orders", "method": {"name": "r²SCAN", "program": "dft", "known_error": "On metals with no moment on V to Ni or in an f shell in our tests, it told rightly whether a magnet has a net moment or is an antiferromagnet in 4 of 7, gave moments to 7 of 18 that have no magnetic order, and made weak magnets' moments several times too large. Its competing phases and elements may have used one too. Put on one zero, their energies agreed within 0.13 meV per atom in nine of ten, but about one magnetic run in fifty ended in another state."}, "notes": ["The moments are spins alone, and a site's is that within a sphere whose radius is about 0.4 of its atom's shortest bond.", "A label such as Sc2 counts that element's sites, in the structure's order.", "r²SCAN can give a metal moments that are too large, or that the real one lacks, and can choose the wrong order."], "caution": "Some of these results are doubtful; see the notes after them.", "structure": {"cell": {"a": 14.182, "b": 5.508, "c": 6.204, "beta": 105.04}, "sites": [["Sc", "4e", 0, 0.0914, 0.25], ["Sc", "8f", 0.1009, 0.4248, 0.9703], ["Sc", "8f", 0.2021, 0.0725, 0.6399], ["O", "8f", 0.1529, 0.2435, 0.3087]], "relaxed_in": "r²SCAN", "starting_structure": "a calculated one from the Alexandria database"}, "values": {"magnetic_order": "antiferromagnetic", "kind_of_order_is_decided_in_this_method": true, "net_moment_μB_per_formula_unit": 0.0, "site_moments_μB": {"Sc2": [0.27, -0.27], "Sc3": [0.05, -0.05]}, "list_of_orders": [{"order": "spins opposed in half of the Sc2–Sc3 pairs at 3.14 Å, all of the Sc1–Sc2 pairs at 3.19 Å, all of the Sc2–Sc2 pairs at 3.20 Å, all at 3.24 Å, all of the Sc2–Sc3 pairs at 3.33 Å, all at 4.47 Å, all at 4.51 Å and all of the Sc1–Sc3 pairs at 4.52 Å", "energy_meV_per_magnetic_atom": -20}, {"order": "the ground state's order (spins opposed in all of the Sc2–Sc2 pairs at 3.20 Å and none at 3.24 Å)", "energy_meV_per_magnetic_atom": -18.3}, {"order": "spins opposed in 1/4 of the Sc2–Sc3 pairs at 3.14 Å, half of the Sc1–Sc2 pairs at 3.19 Å, half of the Sc2–Sc2 pairs at 3.20 Å, half at 3.24 Å, half of the Sc2–Sc3 pairs at 3.33 Å, half at 4.47 Å and half at 4.51 Å", "energy_meV_per_magnetic_atom": -12.2}, {"order": "parallel spins (0.3 μB on Sc)", "energy_meV_per_magnetic_atom": 0}]}, "ground_state": {"method": "r²SCAN", "program": "dft", "energy_above_hull_meV_per_atom": 47}, "notes_on_the_results": {"notes": ["By their coarse meshes of k-points, the list's energies can be several meV off.", "Spins are parallel out to 3.09 Å, and opposed in all of the Sc2–Sc2 pairs at 3.21 Å and in all at 3.41 Å. The spins form alternating (001) layers, 3.0 Å apart.", "This is the lowest state found from 79 collinear starts. The list's distances and energies, per magnetic atom, are from rougher runs with fewer k-points, on the structure relaxed from parallel spins. With the two compared states relaxed and with the full k-points, this state lies 42 meV per magnetic atom below parallel spins. The order that is lowest in the list ends 16.8 meV per magnetic atom above this one. The list leaves out further states, from −11.0 up. The atoms that count as magnetic here are 2/5 of the Sc.", "This order ends lower than in the list, after a relaxation that strains the crystal by up to 1.4% and shifts atoms by up to 0.07 Å.", "The ground state's bands, in r²SCAN, touch or overlap only slightly, and that functional can close a real gap."]}}